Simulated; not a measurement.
{"step": "AlH(CH3)2* → AlH(CH3)* + CH3*", "covered_by": "tmm*, 2 in the cell, or 1.9 a nm²", "abbreviations": {"tmm": "trimethylenemethane, C4H6"}, "face": "RuAl(100)", "about": "Part of a network of reactions for the thermal atomic layer deposition of RuAl on itself. The slab was cut from the crystal at rev-vdW-DF2's lattice (a = 2.993 Å), and is 8.8 Å thick, with its lowest 57% of atoms held and Al outermost. In rev-vdW-DF2 it had the lowest surface energy of 8 endings of 5 low-index faces that aren't polar, each in its smallest cell, at chemical potentials midway between those of the film's equilibria with its two neighbouring solids. In rev-vdW-DF2's tests of this slab with Cl, CO and an adatom, a finer k-mesh than the energies' moved an energy of adsorption by up to 0.02 eV (0.9%), a wider cell (where the site was the same) by 0.02 eV (0.9%), and more held layers by 0.02 eV (1.2%), where the percentages are of those energies' mean size.", "method": "Plane-wave PAW DFT in our DFT code. rev-vdW-DF2 made the structures and vibrations, from starts that learned potentials proposed, and r²SCAN+rVV10, optB88-vdW and RPBE are single points on those structures. optB88-vdW is close kin to rev-vdW-DF2, so their agreement shows little. RPBE has no dispersion, so it binds large fragments too weakly, to the slab and to each other. A star marks what is adsorbed. Energies are electronic, with no zero-point energy unless they say so. PET-MAD ran with D3 dispersion. The slab is Al48Ru36, with its lowest 48 atoms held, in a cell of 1.07 nm² by 27.5 Å, with a dipole correction. Its k-mesh is 2×2 shifted for structures and 3×3 for energies, which are extrapolated from a Gaussian smearing of 0.2 eV. Each energy had a search for lower electronic states. rev-vdW-DF2's also tested for a magnet, and the other methods have spin only where it found one. In a bond or a structure the slab's atoms are marked (s) and the layer's (l), and z is from the slab's highest atom under the layer alone. Atoms count as bonded within 1.22 times the sum of their covalent radii plus 0.1 Å, and hollows of different stacking aren't told apart. Wavenumbers are with the slab held still, so by the reduced mass the stretch of a bond to one of its atoms is too low, by up to about half where that atom is much the lighter. The layer is held still too, so the stretch of a heavy atom's bond to one of its light atoms can be several times too low. The layer's copies are spectators, and whatever the equation names is added to them. Every structure has that same count, which stay whole on the slab but are arranged anew, and its energy is taken against the layer alone, as its own search arranged it, which needn't be the lowest way. What is added can squeeze the spectators into the rest of a small cell, which can cost more than on a wide face at this coverage. Only a metal atom that is added, bare or in a complex, may bond to spectators, and not if one of its ligands is their like. Any other bond to one counts as another species, and so as another step. Whether such a layer would form, or last at a process's temperature, isn't tested here. Each reactant and product is at its lowest found, in a cell of its own with the whole layer. But AlH(CH3)2* was sought by landing the free molecule, so a lower form may lie behind a barrier. A path may pass through such a form, and the values still count from the given one.", "the_layer_alone_in_rev-vdW-DF2": {"copies_by_their_bonds": {"C to 1 Al (×3)": 2}}, "search": "The learned potential PET-MAD began 18 scans and 40 guesses with the bonds half made, tried tops in 64 further arrangements of the spectators, and refined the lowest. DFT tried 4 of its lowest paths, and a lower one may exist. Moves between sites, of the spectators too, are taken to be faster than the step.", "known_errors": ["Against 15 barriers of small molecules on Ru, Rh, Ir and NiAl, derived from measurements (three are those of functionals that match molecular beams, one of them RPBE), the mean absolute error was 0.41 eV (46% of the mean size) in rev-vdW-DF2, 0.50 (55%) in r²SCAN+rVV10, 0.35 (39%) in optB88-vdW and 0.16 (18%) in RPBE. On average rev-vdW-DF2 put the 7 from the gas 0.56 eV (77%) too low, the 5 splittings on the surface 0.29 eV (31%) too low and the 3 recombinations 0.28 eV (22%) too high. In rev-vdW-DF2, 29 differences between them of over 0.2 eV (0.87 on average) were 58% off, and 86% had the right sign. So rev-vdW-DF2 missed our pass mark (0.2 eV and 25%, with differences under 50% off and 85% right in sign). RPBE met it. Trends between faces are barely tested. No measured case had a halogen, a precursor or a large ligand, or was on Mo or a silicide.", "In all 26 whole reactions that were checked against tabulated enthalpies (of metal halides, carbonyls and RuO₄), all four methods put the way from the gaseous precursor to the film too far uphill, by a mean 1.6 to 1.9 eV a molecule (47% to 57% of the mean size). Their spread doesn't show this error, and how it's shared among the steps is unknown.", "That check is of clean faces. Among spectators only two values were checked, water's binding among O on Ru and CO's barrier to burning among O on Rh (with 0.44 of a layer, against the measured 0.5), and the mean absolute error was 0.18 eV (20% of the mean size) in rev-vdW-DF2, 0.33 (37%) in r²SCAN+rVV10, 0.18 (21%) in optB88-vdW and 0.27 (30%) in RPBE. These are too few for a pass.", "A lower arrangement may exist. A fragment that is no step's reactant has seldom had such a start.", "Of 161 random states and tops on covered faces, a search twice as long from another seed found one lower by over 0.1 eV for 29 (18%), by 1.12 eV at most, and only a higher one for 25. It found one for 1 of the 2 that had none.", "In 14 random cases with no spin in the narrower cells, VASP's r²SCAN+rVV10 gave the saddles' heights over their two ends within 0.008 eV of this program's on average (1.0% of their mean size), and 0.04 eV at worst."], "outcome": "The top is a saddle that was converged on DFT's forces, with a negative curvature along its mode. DFT relaxations from its two sides gave the structures before and after it. Those could stop at 0.05 eV/Å, so either may be a shelf and no true minimum.", "top_above_the_reactants_eV": {"covered": {"r²SCAN+rVV10": 1.21, "optB88-vdW": 1.04, "RPBE": 1.07}, "clean": {"rev-vdW-DF2": 0.67, "r²SCAN+rVV10": 0.81, "optB88-vdW": 0.65, "RPBE": 0.69}}, "top_above_the_free_molecule_eV": {"covered": {"r²SCAN+rVV10": -1.04, "optB88-vdW": -0.96, "RPBE": 0.05, "signs": "differ, but only by RPBE's"}, "clean": {"rev-vdW-DF2": -1.32, "r²SCAN+rVV10": -1.43, "optB88-vdW": -1.32, "RPBE": -0.59}}, "top_above_the_products_eV": {"covered": {"r²SCAN+rVV10": 0.75, "optB88-vdW": 0.65, "RPBE": 0.72}, "clean": {"rev-vdW-DF2": 0.17, "r²SCAN+rVV10": 0.09, "optB88-vdW": 0.21, "RPBE": 0.34}}, "reaction_energy_eV": {"covered": {"rev-vdW-DF2": 0.4, "r²SCAN+rVV10": 0.47, "optB88-vdW": 0.39, "RPBE": 0.35, "range": "0.12 eV, 30% of their mean size (0.08 eV without RPBE)", "signs": "agree"}, "clean": {"rev-vdW-DF2": 0.5, "r²SCAN+rVV10": 0.72, "optB88-vdW": 0.45, "RPBE": 0.34}}, "rise_of_the_top_from_the_clean_face_eV": {"r²SCAN+rVV10": 0.38, "optB88-vdW": 0.36, "RPBE": 0.65, "signs": "agree"}, "entrance": "PET-MAD pressed the molecule through the layer onto the slab and lifted it off in several ways, and DFT relaxed only the highest point of the lowest one or two, with the height of its centre held and springs that keep its bonds from stretching far, which can raise it. A point whose layer then moved by over 0.8 Å is passed over, so the easiest way in may be lower. It lay 5.0 Å from the slab, and at -0.34 eV against the free molecule in rev-vdW-DF2. So no clear barrier over the gas was seen, but the potential may hide one further in.", "rates": {"about": "By transition-state theory, at kT/h over the highest in free energy of the top and the two sides, with no tunnelling, diffusion or count of equivalent paths. Where two fragments meet, a constant is per site, and is to be multiplied by both coverages. The adsorbate's atoms vibrate harmonically on a rigid slab, with imaginary modes and those under 50 cm⁻¹ raised to that, which understates the entropy of what is loosely bound. They leave out the layer's own vibrations and the entropy of its arrangements.", "°C": [200, 300, 400], "forward": {"rev-vdW-DF2_zero_point_change_to_the_top_eV": -0.01, "rev-vdW-DF2_prefactor_over_the_top_at_300_°C_per_s": "6.7e+12", "log10_rate_constant_per_s": {"rev-vdW-DF2": [1.4, 3.4, 4.8], "r²SCAN+rVV10": [0.0, 2.2, 3.8], "optB88-vdW": [1.8, 3.7, 5.1], "RPBE": [1.4, 3.4, 4.9], "range": [1.8, 1.5, 1.3], "range_without_RPBE": [1.8, 1.5, 1.3]}}, "backward": {"rev-vdW-DF2_zero_point_change_to_the_top_eV": 0.0, "rev-vdW-DF2_prefactor_over_the_top_at_300_°C_per_s": "2.8e+12", "log10_rate_constant_per_s": {"rev-vdW-DF2": [5.2, 6.5, 7.4], "r²SCAN+rVV10": [4.5, 5.9, 6.9], "optB88-vdW": [5.5, 6.8, 7.6], "RPBE": [4.8, 6.1, 7.1], "range": [1.0, 0.9, 0.7], "range_without_RPBE": [1.0, 0.9, 0.7]}}, "from_the_gas": {"about": "Of an ideal gas that is trapped at every collision, and then either leaves or takes this step, on 15 sites a nm². It assumes a free way to where the path begins, which may be a ready hole in the layer, so the real chance may be orders of magnitude lower.", "collisions_per_site_and_s_at_10_Pa": [11000.0, 9600.0, 8900.0], "log10_chance_per_collision_if_the_way_in_is_free": {"rev-vdW-DF2": [0.0, 0.0, -0.1], "r²SCAN+rVV10": [0.0, 0.0, 0.0], "optB88-vdW": [0.0, 0.0, -0.1], "RPBE": [-7.4, -7.1, -6.8], "range": [7.4, 7.1, 6.8], "range_without_RPBE": [0.0, 0.0, 0.1]}}}, "in_rev-vdW-DF2": {"apart": {"AlH(CH3)2*": "Al to 4 Al and 1 Ru; C to 1 Al; H to 1 Al", "AlH(CH3)*": "Al to 4 Al and 1 Ru; H to 1 Al; Al to a spectator's C", "CH3*": "C to 1 Al"}, "along_the_path": {"before": {"eV_against_the_top_on_the_structures_mesh": -1.07, "parting_Al1–C6_Å": 2.09, "bonded": "Al to 4 Al and 1 Ru; C to 1 Al; H to 1 Al"}, "top": {"eV_against_the_top_on_the_structures_mesh": 0.0, "parting_Al1–C6_Å": 3.59, "bonded": "Al to 2 Al and 2 Ru; C to 1 Al; H to 1 Al"}, "after": {"eV_against_the_top_on_the_structures_mesh": -0.35, "parting_Al1–C6_Å": 4.39, "bonded": "Al to 4 Al and 1 Ru; C to 1 Al; H to 1 Al"}}, "at_the_top": {"bonds_to_the_slab_Å": {"Al1–Al(s)": [2.41, 2.49], "Al1–Ru(s)": [2.93, 3.0], "C6–Al(s)": [2.02], "H10–Al(s)": [1.77]}, "own_bonds_Å": {"Al1–C2": 1.97, "Al1–H10": 1.7}, "bader_charge_e": "not given, as its basins were doubtful", "work_function_eV": {"the_layer_alone": 3.76, "with_it": 3.98}, "wavenumbers_cm-1": "83i 92 119 124 138 146 181 203 284 449 585 597 605 615 635 646 1158 1162 1264 1388 1395 1398 1406 1412 2901 2931 2967 2976 3010 3013", "to_the_nearest_spectators_Å": ["H7–H(l) 2.15", "Al1–C(l) 3.62"], "structure_Å": "Al1 0.00 0.00 1.34; C2 -0.76 0.29 3.14; H3 -0.05 0.84 3.78; H4 -1.71 0.85 3.13; H5 -0.95 -0.69 3.60; C6 -0.50 -3.47 2.11; H7 -0.27 -4.48 2.47; H8 -1.51 -3.22 2.49; H9 0.21 -2.79 2.61; H10 1.41 -0.94 1.55; Ru(s) 0.80 1.19 -1.21; Ru(s) -0.81 -1.22 -1.28; Al(s) -1.54 0.99 -0.35; Al(s) 1.52 -1.04 -0.21; Al(s) -0.47 -3.36 0.09; H(l) -0.66 -6.59 2.33; C(l) 0.30 3.54 2.08"}}, "run_times": ["a search for a fragment's layers with the learned potential PET-MAD (144 atoms): 2,945 s on 16 vCPUs (AMD EPYC).", "anneals by molecular dynamics, and relaxations with a learned potential, and not DFT (104 atoms): 141 s on one shared H100.", "relaxations with a learned potential, and not DFT (104 atoms): 1 s on one shared H100.", "rev-vdW-DF2 relaxation of a slab in our DFT code, 5 runs (104 atoms): 65 to 104 s each on 16 vCPUs (AMD EPYC).", "rev-vdW-DF2 single point on a slab in our DFT code, with a search for lower electronic states, 3 runs (104 to 114 atoms): 30 to 886 s each on 16 vCPUs (AMD EPYC, Intel Xeon).", "a search for a fragment's poses with the learned potential PET-MAD (94 atoms): 849 s on 16 vCPUs (AMD EPYC).", "a search for a step's saddles with the learned potential PET-MAD, 2 runs (94 to 114 atoms): 2,547 to 2,697 s each on 16 vCPUs (AMD EPYC, Intel Xeon).", "a search for a fragment's poses among spectators with the learned potential PET-MAD (114 atoms): 879 s on 16 vCPUs (AMD EPYC).", "rev-vdW-DF2 search for a saddle and its ends in our DFT code, with the learned potential PET-MAD choosing the steps (114 atoms): 886 s on 16 vCPUs (AMD EPYC).", "r²SCAN+rVV10 single point on a slab in our DFT code, with a search for lower electronic states, 2 runs (104 to 114 atoms): 132 to 180 s each on 16 vCPUs (AMD EPYC).", "optB88-vdW single point on a slab in our DFT code, with a search for lower electronic states, 2 runs (104 to 114 atoms): 57 to 75 s each on 16 vCPUs (AMD EPYC).", "RPBE single point on a slab in our DFT code, with a search for lower electronic states, 2 runs (104 to 114 atoms): 33 to 49 s each on 16 vCPUs (AMD EPYC).", "rev-vdW-DF2 force constants of an adsorbate by finite differences in our DFT code, 2 runs (114 atoms): 451 to 493 s each on 16 vCPUs (AMD EPYC)."]}